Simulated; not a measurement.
{"formula": "CuMn2(PO4)3", "space_group": "P-1", "property": "effective masses", "method": {"name": "r²SCAN+U without spin–orbit coupling or phonons, as the bare bands' conductivity masses, averaged over each edge's carriers at 300 K", "program": "The DFT code and BoltzTraP2 26.3.1"}, "notes": ["A carrier's mass is the harmonic mean over directions.", "The distance to the next band is the least at one k-point, among the states within 0.1 eV of the edge.", "A density-of-states mass is that of one band with both spins which would hold as many carriers.", "The moments are held in their order, which a real crystal may have lost at 300 K. Another order, even of nearly the same energy, can halve or double a heavy mass.", "Values are capped at 50 mₑ. A heavier mass is only rough, and the interpolation's noise can make it far too light.", "These masses can depend strongly on the U, and with the same U two codes differed by a quarter in one of our tests. Real carriers in such a crystal may hop as small polarons, which are left out.", "Coordinates of k are in the reciprocal axes of the conventional cell.", "The remaining notes are on the crystal's structure and ground state.", "r²SCAN binds monovalent Cu in oxides too weakly against divalent Cu and the metal, by about 0.1 eV for each Cu atom in our test against measurement. So it makes Cu₂O unstable against CuO and Cu, though the real one is stable.", "r²SCAN+U can choose the wrong magnetic order, or give one to a crystal that really has none.", "With a U, an order of the d orbitals can distort a crystal far more than it really does."], "caution": "Some of these results are doubtful; see the notes after them.", "values": {"electron_mass_mₑ": 14, "electron_masses_by_direction_mₑ": {"at 12° from [10−1]": 6.2, "at 11° from [101]": 24, "at 6° from the normal to the ac plane": "over 50"}, "electron_density_of_states_mass_mₑ": 6.4, "effective_density_of_conduction_states_at_300_K_per_cm3": 4.1e+20, "conduction_bottom_at": "zone-boundary point k = (0.5, 0, 0)", "distance_to_the_next_conduction_band_of_its_spin_eV": 1.75, "distance_to_the_conduction_bottom_of_the_other_spin_eV": 0.6, "hole_mass_mₑ": 30, "hole_masses_by_direction_mₑ": {"at 20° from the normal to the ab plane": 16, "at 17° from [1−10]": 35, "at 9° from [101]": "over 50"}, "hole_density_of_states_mass_mₑ": 10, "effective_density_of_valence_states_at_300_K_per_cm3": 8.3e+20, "valence_top_at": "zone-boundary point k = (0.5, 0.5, 0.5)", "distance_to_the_next_valence_band_of_its_spin_eV": 0.09, "distance_to_the_valence_top_of_the_other_spin_eV": 0.49}, "structure": {"cell": {"a": 8.076, "b": 8.341, "c": 8.351, "alpha": 60.43, "beta": 61.3, "gamma": 87.26}, "sites": [["Cu", "1a", 0, 0, 0], ["Cu", "1e", 0.5, 0.5, 0], ["Mn", "2i", 0.0603, 0.3525, 0.2953], ["Mn", "2i", 0.4307, 0.1385, 0.7166], ["P", "2i", 0.2425, 0.0472, 0.1985], ["P", "2i", 0.2601, 0.7627, 0.7699], ["P", "2i", 0.2755, 0.4763, 0.4661], ["O", "2i", 0.0552, 0.689, 0.8366], ["O", "2i", 0.0729, 0.8843, 0.3946], ["O", "2i", 0.0945, 0.4917, 0.6326], ["O", "2i", 0.2228, 0.0931, 0.9991], ["O", "2i", 0.2365, 0.919, 0.8298], ["O", "2i", 0.2533, 0.2324, 0.1964], ["O", "2i", 0.2623, 0.4888, 0.2817], ["O", "2i", 0.2939, 0.2725, 0.5902], ["O", "2i", 0.3347, 0.6072, 0.8909], ["O", "2i", 0.392, 0.8651, 0.5234], ["O", "2i", 0.4444, 0.0147, 0.1518], ["O", "2i", 0.4547, 0.6338, 0.3488]], "relaxed_in": "r²SCAN+U (U = 1.7 eV on Mn)", "starting_structure": "a calculated one from the Alexandria database"}, "ground_state": {"method": "r²SCAN+U", "program": "dft", "energy_above_hull_meV_per_atom": 50, "magnetic_order": "ferrimagnetic", "kind_of_order_is_decided_in_this_method": false}, "notes_on_the_results": {"notes": ["Electrons, whose edge lies at the zone-boundary point k = (0.5, 0, 0): 6.23 mₑ at 12° from [10−1], 23.6 at 11° from [101] and 120 at 6° from the normal to the ac plane, with a harmonic mean of 14.2. Their density-of-states mass, that of one band with both spins which would hold as many carriers as all their valleys do, is 6.45 mₑ. At the edge's own wavevector, the next band of its spin lies 1.86 eV higher. Among the states within 0.1 eV of the edge, that vertical distance falls to about 1.75 eV. The other spin's edge lies about 0.60 eV higher.", "Holes, whose edge lies at the zone-boundary point k = (0.5, 0.5, 0.5): 16.1 mₑ at 20° from the normal to the ab plane, 35.0 at 17° from [1−10] and 93 at 9° from [101], with a harmonic mean of 29.5. Their density-of-states mass, that of one band with both spins which would hold as many carriers as all their valleys do, is 10.3 mₑ. At the edge's own wavevector, the next band of its spin lies 0.18 eV lower. Among the states within 0.1 eV of the edge, that vertical distance falls to about 0.09 eV. The other spin's edge lies about 0.49 eV lower.", "HSE06 puts the conduction bottom at zone-boundary point k = (0, 0, 0.5), so the electrons' masses may differ from these.", "The gap of these bands, 0.55 eV, is well under HSE06's, 2.53, but HSE06 can overstate the gaps of such compounds, so either may be the nearer.", "The real crystal may be a metal, without these band edges.", "The remaining notes are on the crystal's structure and ground state.", "The crystal's relaxation moved far from the starting structure.", "The crystal's relaxation began in space group R-3c with 36 atoms in the primitive cell, and didn't keep that symmetry.", "The magnetic order is undecided, since the lowest states are too close to rank with confidence.", "The crystal has moments on Cu, which has no U, and in our tests on such compounds the gap in r²SCAN+U was typically a third of HSE06's."], "on_the_method": {"known_error": "We have no test on magnets or on bands as narrow as its electrons' and holes', whose masses depend strongly on the functional and the U, and whose real carriers often hop as small polarons."}}, "run_times": {"this_property": ["r²SCAN+U single point with band energies, 6 runs (36 atoms, 6×6×6 k-mesh, spin-polarised): from 2.2 min to 3.4 min (both of those: bands at 160 k-points) on 16 vCPUs, summing to 16 min.", "BoltzTraP2, band interpolation and Boltzmann transport (36 atoms, 5 bands, 318 irreducible k-points): 4 s on 4 vCPUs (AMD EPYC).", "Together these used 4.2 vCPU-hours."]}}